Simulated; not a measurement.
{"formula": "MgZn7O8", "space_group": "P3m1", "property": "point defect", "of": {"defect": "Al on Zn's site", "site": ["Zn", "3d", 0.8332, 0.1668, 0.5005]}, "method": {"name": "DD-RSH-CAM supercell at one k-point, with the atoms held where r²SCAN left them after a search in PBEsol, and corrected for its size", "program": "VASP 6.6.1, with our DFT code for the band gap and the permittivities, and pydefect 0.10.1 for the correction", "known_error": "Seventeen donors' levels were 0.19 eV from measured ones on average, but the six deeper than 0.1 eV were 0.4 off and the worst 1.7."}, "notes": ["Only the nearest neighbours are listed, so longer bonds may be left out.", "The remaining notes are on the crystal's structure and ground state.", "The gap of an oxide of Zn, Cd, In or tetravalent Sn in r²SCAN is often half the real one."], "caution": "Some of these results are doubtful; see the notes after them.", "structure": {"cell": {"a": 6.478, "c": 5.199}, "sites": [["Mg", "1a", 0, 0, 0], ["Zn", "1b", "1/3", "2/3", 0.4987], ["Zn", "3d", 0.5007, 0.4993, 0.998], ["Zn", "3d", 0.8332, 0.1668, 0.5005], ["O", "1a", 0, 0, 0.3792], ["O", "1b", "1/3", "2/3", 0.8799], ["O", "3d", 0.5001, 0.4999, 0.3796], ["O", "3d", 0.8342, 0.1658, 0.8809]], "relaxed_in": "r²SCAN", "starting_structure": "a calculated one from the Materials Project"}, "values": {"host_band_gap_eV": 4.38, "stable_charges": [1, 0], "transition_levels": [{"charges": "+1/0", "above_valence_band_eV": 4.33, "below_conduction_band_eV": 0.04, "kind": "shallow donor"}]}, "ground_state": {"method": "r²SCAN", "program": "our DFT code", "energy_above_hull_meV_per_atom": 12, "magnetic_order": "none"}, "notes_on_the_results": {"notes": ["Charges from +1 to −1 were calculated, in a supercell of 96 atoms whose images lie 10.4 Å apart. There, at one mean-value k-point, away from Γ, VASP relaxed ten defect structures with PBEsol, and then, with r²SCAN, the best at each charge that the defect held. A relaxation stops, often at its first step in the second functional, once it is predicted to gain under 4 meV more in the first or 8 meV in the second, and that gain is counted. One that runs out of steps may have up to 50 meV left. The size correction (after Kumagai and Oba) uses a static permittivity of 8.2 to 9.1 by axis. Of three sites it is on the one that is lowest at a charge of +1, by 0.00 and 0.01 eV in PBEsol. Its other charges were started only there, and on another site its levels may differ.", "VASP then ran DD-RSH-CAM on two of the defect's structures and on the perfect cell, with the atoms held. Those are the states that were stable in r²SCAN or might become so, and the hybrid hasn't tested any other charge. The valence-band top is the perfect cell's highest level, moved by r²SCAN's step from its k-point to the true top, and the gap of 4.4 eV is DD-RSH-CAM's by our DFT code. DD-RSH-CAM's share of exact exchange falls from 100% at short range to 25% at long range, which is the inverse of the crystal's electronic permittivity, and is half way between at 0.3 Å.", "As the Fermi level rises through the gap, the defect's charge goes from +1 to 0. (+1/0) is shallow: no deeper state of its electron was found, and a hydrogen-like model with a calculated band mass of 0.23 free-electron masses binds it by roughly 0.044 eV. No negative state was found to be stable in the gap.", "Counting from the valence-band top, the study from r²SCAN's energies, in HSE06's gap of 2.8 eV, has (+1/0) shallow, about 0.044 eV from the conduction-band bottom by a hydrogen-like model.", "At a charge of +1, it has 4 O at 1.79 Å, where Zn had 4 O at 1.97 Å.", "In DD-RSH-CAM some of the charge is in a band at a charge of 0, so that state is left out.", "At a charge of −1 the extra electrons spread widely from each of the search's usual starting structures that settled in PBEsol, whose conduction band lies too low. So four distorted starting structures were relaxed again at a k-point where that band lies 1.13 eV higher. None gave a settled structure with those electrons localised in the gap. A DX centre isn't ruled out.", "These further numbers aren't settled. A state at a charge of 0 isn't counted, since some of the charge is in a band. If it is counted, then by DD-RSH-CAM's own states, at +1 and 0, (+1/0) lies 0.01 eV inside the conduction band. The energy of so spread an electron depends on the cell. At its one k-point, the perfect crystal's lowest empty level lies 0.68 eV above the conduction-band bottom, and the electron gains up to 0.42 eV by exchange with itself.", "A shallow level's depth isn't the hybrid's own, since the model takes its mass and permittivity from the study in r²SCAN. In our tests on nine oxides of Zn, Cd or main-group metals, DD-RSH-CAM's gap was always wider than the measured one, by 0.7 eV on average. So this gap may be too wide, and levels may lie nearer one edge or both than is given."]}, "run_times": {"this_property": ["Our DFT code, r²SCAN DFPT permittivity and Born charges with their ground state (16 atoms, 150 k-points, further k-points of its own for the field's response): 2.7 min on 4 vCPUs (Intel Xeon 6975P-C).", "Our DFT code, RPA@r²SCAN dielectric matrix at one q-point with its ground state (16 atoms, 9 k-points, 788 empty bands, 150 eV screening cutoff): 42 s on 16 vCPUs (AMD EPYC).", "Our DFT code, DD-RSH-CAM single point (16 atoms, 60 k-points): 36 s on 16 vCPUs (AMD EPYC).", "Our DFT code, r²SCAN single point (16 atoms, 60 k-points): 10 s on 4 vCPUs (Intel Xeon 6975P-C).", "Our DFT code, HSE06 single point (16 atoms, 60 k-points): 25 s on 16 vCPUs (AMD EPYC).", "Our DFT code, r²SCAN single point with band energies (16 atoms, 150 k-points, bands at 4 k-points): 10 s on 4 vCPUs (AMD EPYC).", "Our DFT code, r²SCAN DFPT Γ-point phonons, permittivity and Born charges with their ground state (16 atoms, 150 k-points, further k-points of its own for the field's response): 1.8 min on 16 vCPUs (Intel Xeon).", "pydefect, finite-size charge corrections, 10 runs: 2 to 3 s each on 4 vCPUs (AMD EPYC), summing to 24 s.", "Its runs, timed or not, include those on the perfect crystal, and the semilocal search for the defect's structures."]}}